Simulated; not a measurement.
{"formula": "Ag2S2O7", "space_group": "P-1", "property": "Seebeck coefficient against doping and temperature", "of": {"carriers": "holes"}, "method": {"name": "Boltzmann equation at a constant relaxation time, on r²SCAN's bands with spin–orbit coupling", "program": "The DFT code and BoltzTraP2 26.3.1"}, "notes": ["BoltzTraP2 interpolated the bands from 167 k-points that symmetry leaves distinct, and misses further points near the edges by about 1 meV.", "Each mass is that of one parabolic band with as many holes and the same conductivity or Seebeck coefficient.", "The values without an axis are for grains of all orientations side by side. In so low a symmetry the axes are the conductivity's principal ones, which are found anew at each doping and temperature.", "While one sign of carrier conducts, the coefficient depends on how the relaxation time changes with energy, and not on its length. The second set of values has scattering in proportion to the density of states, which in doped crystals missed measurements by more, nearly always falling short, and sometimes had the wrong sign.", "Doping only moves the Fermi level in the static crystal's bands, which is crude at 10²¹ per cm³. Phonon drag and polarons are left out, and whether the crystal can be so doped or so heated isn't calculated.", "The remaining notes are on the crystal's structure and ground state.", "r²SCAN puts Cu's and Ag's filled d levels too high, so such a compound's gap is typically 0.8 to 1.5 eV too narrow, and can close."], "caution": "Some of these results are doubtful; see the notes after them.", "structure": {"cell": {"a": 6.783, "b": 6.818, "c": 6.924, "alpha": 87.13, "beta": 63.37, "gamma": 85.08}, "sites": [["Ag", "2i", 0.2022, 0.3806, 0.2889], ["Ag", "2i", 0.205, 0.8697, 0.9328], ["S", "2i", 0.2895, 0.3759, 0.777], ["S", "2i", 0.3012, 0.8766, 0.3793], ["O", "2i", 0.1431, 0.9025, 0.6031], ["O", "2i", 0.1612, 0.4405, 0.663], ["O", "2i", 0.1804, 0.2393, 0.9578], ["O", "2i", 0.2374, 0.7498, 0.2573], ["O", "2i", 0.3836, 0.5313, 0.8376], ["O", "2i", 0.3941, 0.0557, 0.2632], ["O", "2i", 0.4931, 0.2481, 0.5909]], "relaxed_in": "r²SCAN", "starting_structure": "a calculated one from the Materials Project"}, "values": {"net_doping_per_cm3": [1e+18, 1e+19, 1e+20, 1e+21], "seebeck_coefficient_microvolt_per_K": {"300 K": [743, 545, 347, 152], "600 K": [807, 608, 410, 212], "900 K": [842, 643, 445, 246]}, "seebeck_coefficient_with_scattering_by_density_of_states_microvolt_per_K": {"300 K": [701, 502, 305, 113], "600 K": [771, 573, 374, 176], "900 K": [812, 614, 415, 217]}, "seebeck_coefficient_by_axis_microvolt_per_K": {"best conducting": {"300 K": [742, 543, 345, 149], "600 K": [799, 601, 402, 204], "900 K": [830, 632, 433, 233]}, "second": {"300 K": [754, 556, 359, 172], "600 K": [835, 637, 439, 243], "900 K": [875, 676, 478, 280]}, "third": {"300 K": [748, 550, 352, 161], "600 K": [835, 637, 439, 246], "900 K": [881, 683, 485, 288]}}, "conductivity_over_relaxation_time_1e18_per_ohm_m_s": {"300 K": [0.0038, 0.038, 0.38, 3.3], "600 K": [0.0021, 0.021, 0.21, 1.9], "900 K": [0.0013, 0.013, 0.13, 1.2]}, "conductivity_over_relaxation_time_by_axis_1e18_per_ohm_m_s": {"best conducting": {"300 K": [0.0094, 0.093, 0.92, 8.0], "600 K": [0.0049, 0.049, 0.49, 4.4], "900 K": [0.003, 0.03, 0.3, 2.7]}, "second": {"300 K": [0.0012, 0.012, 0.12, 1.1], "600 K": [0.0008, 0.008, 0.079, 0.75], "900 K": [0.00059, 0.0059, 0.059, 0.56]}, "third": {"300 K": [0.00084, 0.0083, 0.082, 0.68], "600 K": [0.00052, 0.0052, 0.051, 0.47], "900 K": [0.00039, 0.0039, 0.038, 0.37]}}, "fermi_level_below_the_valence_band_top_eV": {"300 K": [-0.17, -0.11, -0.05, 0.02], "600 K": [-0.4, -0.28, -0.16, -0.04], "900 K": [-0.65, -0.47, -0.29, -0.11]}, "conductivity_mass_in_electron_masses": {"300 K": [7.4, 7.4, 7.5, 8.6], "600 K": [14, 14, 14, 15], "900 K": [21, 21, 21, 23]}, "seebeck_mass_in_electron_masses": {"300 K": [6.9, 6.9, 6.9, 6.2], "600 K": [5.7, 5.7, 5.6, 5.3], "900 K": [4.9, 4.9, 4.9, 4.7]}, "highest_power_factor_over_relaxation_time_1e10_W_per_m_K2_s": {"300 K": 7.9, "600 K": 8.4, "900 K": 7.4}, "doping_at_that_power_factor_per_cm3": {"300 K": 7e+20, "600 K": 1e+21, "900 K": 1e+21}, "seebeck_coefficient_at_that_power_factor_microvolt_per_K": {"300 K": 187, "600 K": 212, "900 K": 246}, "gap_of_these_bands_eV": 2.94}, "ground_state": {"method": "r²SCAN", "program": "dft", "energy_above_hull_meV_per_atom": 0, "magnetic_order": "none"}, "notes_on_the_results": {"notes": ["The holes are so heavy that they may hop rather than move in bands, which the calculation assumes.", "The bands have a gap of 2.94 eV, against a gap of 2.99 eV without spin–orbit coupling.", "Within 0.3 eV of their top, the valence bands have maxima at the zone-boundary point k = (0.5, 0, 0.5) (one valley), at the zone-boundary point k = (0.5, 0, 0.5) (one valley, 0.07 eV lower), at the zone-boundary point k = (0.5, 0.5, 0.5) (one valley, 0.13 eV lower), at the zone-boundary point k = (0, 0.5, 0.5) (one valley, 0.21 eV lower) and further off at other points. Here k is in the reciprocal axes of the conventional cell. Valleys with a barrier of under 15 meV between them count as one.", "The highest power factor is sought among the dopings of 10¹⁷ to 10²¹ per cm³ that give the coefficient the carriers' own sign, and leave the Fermi level within 0.5 eV of the gap. At 600 and 900 K it is still rising at one of those limits."], "on_the_method": {"known_error": "In our only tests with gaps over 1 eV in r²SCAN, on three oxides and TiCoSb, whose gaps reach 2.2 eV, it fell short of all 14 measured coefficients, typically by a third."}}, "run_times": {"this_property": ["r²SCAN+SOC single point with band energies, 3 runs (22 atoms, 36 k-points): from 27 s (bands at 20 k-points) to 56 s (bands at 111 k-points) on 16 vCPUs (AMD EPYC), summing to 2.2 min.", "BoltzTraP2, band interpolation and Boltzmann transport (22 atoms, 18 bands, 167 irreducible k-points): 8 s on 4 vCPUs (AMD EPYC).", "BoltzTraP2, band interpolation and search for valleys (22 atoms, 18 bands, 167 irreducible k-points): 4 s on 4 vCPUs (AMD EPYC).", "Together these used 37 vCPU-minutes."]}}